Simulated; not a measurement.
{"formula": "SrRh2GeSi", "space_group": "P4/nmm", "property": "optical response and colour of a metal", "method": {"name": "r²SCAN", "program": "dft", "known_error": "In our tests on 21 metals, its reflectance near 633 nm missed the measured one by 4 percentage points in the median, but by 19 to 28 in copper, TiN and AuAl₂, and in an earlier test by 38 in VN."}, "notes": ["The spectrum is that of independent particles, without local fields or spin–orbit coupling. The free electrons' damping isn't calculated, but taken as 0.1 eV. The transitions between bands are smeared by 0.1 eV, and their lifetimes, which would smooth peaks and dips, are left out.", "A reflectance is a flat surface's at normal incidence, and the colour is that of its mirror reflection in daylight. They and ε are means over polarisations. The film is free-standing and has that mean ε, and the sunlight is AM1.5G. The sphere is far smaller than the wavelength, and a value for a range is a mean over photon energy.", "The lowest plasmon is taken as the first energy at which ε₁ rises through zero with an ε₂ under 2, or under 5 if that zero is sharp. The strongest peak of energy loss can lie far higher. Over 8 eV ε₁ often grazes zero, so the plasmon can be many eV wide, and another zero could have counted. Its energy hasn't been tested against measurement."], "values": {"unscreened_plasma_energy_of_free_electrons_eV": 3.79, "least_unscreened_plasma_energy_over_polarisations_eV": 1.88, "polarisation_of_plasmon_and_onset": "across c", "lowest_plasmon_eV": 14.77, "interband_onset_eV": null, "reflectance_percent": {"450 nm": 46, "550 nm": 49, "633 nm": 61, "650 nm": 63}, "permittivity_at_633_nm": {"ε1": -7.3, "ε2": 10}, "interband_ε2": {"0.5 eV": 76, "0.75 eV": 57, "1 eV": 40, "1.25 eV": 36, "1.5 eV": 24, "2 eV": 9.7, "3 eV": 8.6, "5 eV": 5.5}, "plasmonic_quality_−ε1/ε2_at_633_nm": 0.71, "colour_CIELAB": {"L*": 77, "a*": 5, "b*": 6, "C*": 8}, "sunlight_absorbed_by_an_opaque_piece_percent": 38, "daylight_through_a_10_nm_film_percent": 39, "width_of_hyperbolic_range_eV": 0.0, "absorption_of_a_small_sphere_in_water_um2_per_um3": {"400 to 700 nm": 25, "700 to 1350 nm": 5.0}, "mean_interband_ε2_from_800_to_2500_nm": 45}, "structure": {"origin_choice": 2, "cell": {"a": 4.257, "c": 9.966}, "sites": [["Sr", "2c", 0.25, 0.25, 0.2504], ["Rh", "2a", 0.75, 0.25, 0], ["Rh", "2c", 0.25, 0.25, 0.6343], ["Ge", "2b", 0.75, 0.25, 0.5], ["Si", "2c", 0.25, 0.25, 0.8809]], "relaxed_in": "r²SCAN", "starting_structure": "a calculated one from the Open Quantum Materials Database"}, "ground_state": {"method": "r²SCAN", "program": "dft", "energy_above_hull_meV_per_atom": 92, "magnetic_order": "none"}, "notes_on_the_results": {"notes": ["The free electrons' plasma energy is 3.79 eV (4.4 across c and 1.9 along c). The plasmon is given for light polarised across c, where the crystal conducts best. That polarisation's ε₁ first rises through zero at 4.20 eV, but with an ε₂ of 5.0 that is too damped to count as a plasmon. The lowest zero that is sharp, or has little loss, is the plasmon at 14.77 eV.", "Up to 8 eV, the mean ε₂ of the transitions between bands has a local peak of 6.6 at 5.6 eV. For light polarised across c, the ε₂ of the transitions between bands is already over 1 at 0.3 eV, the lowest energy that is looked at, so no onset is given. A clear window, in which it stays under 1 just above the plasmon, is looked for only where the plasmon lies under 5 eV.", "At 633 nm, by axis, ε is −3.8 + 11i across c and −14 + 8.6i along c. Depending on the polarisation, it reflects 52% across c and 78% along c, a contrast of 25 points by the unrounded values.", "Between 0.5 and 5 eV, a small sphere of it in water absorbs with its most prominent peak at 4.00 eV, where its cross-section for each volume is 59 μm² per μm³ and ε is −0.80 + 5.7i for the polarisation that absorbs most. The sphere's plasmon needs ε₁ near −3.5 and a small ε₂.", "From 0.3 eV, the lowest energy that is looked at, to 0.95 eV, ε₁ is negative for one polarisation and positive for another, and that is the widest of several such stretches. But to count as hyperbolic it has to be larger in size than ε₂ in both, and no such range is 0.05 eV wide. Within that stretch it comes nearest at 0.38 eV, where ε is −82 + 107i across c and 49 + 80i along c.", "The remaining notes are on the crystal's structure and ground state.", "The crystal lies 92 meV per atom above another structure of this formula, one from OQMD in space group I4mm."]}, "run_times": {"this_property": ["r²SCAN single point with independent-particle optics (10 atoms, 294 k-points, 147-point k-mesh for the optics, 150 bands, k·p interpolation between the k-points): 1.8 min on 4 vCPUs (Intel Xeon)."]}}